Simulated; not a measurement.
{"series": "Ions by the loss of X from PH2X, in the gas", "what_changes": "the ligand X", "about": "These values are gathered from the members' own records, and the series may have further members that aren't given here. A pair of members is compared in the methods that have both. The methods disagree on it if two put it in opposite orders, each by more than any stated margin, and it's otherwise too close to tell if one is within that margin. Signs are counted likewise. A percentage is null where the mean size is within the margin. Agreement between methods doesn't show that they're right.", "quantities": [{"quantity": "the threshold at 0 K of dissociative attachment, with the electron on what is lost, in eV", "methods_and_checks": ["A threshold is the least energy that an electron has to bring for the parts at rest, with no barrier or resonance calculated, and a negative one means that the step gives out energy. Single points in PySCF, in a triple-zeta basis with diffuse functions (quadruple zeta for CCSD(T)), on ωB97X-D3(BJ) structures, with a shared spin–orbit shift and, unless the value is vertical, zero-point energy. A member may never have been made. Each ion has the lowest form that any start reached. Other isomers weren't searched for, and may lie lower. Thresholds of attachment aren't checked against measurements."], "members": [{"member": "e⁻ + PH3 → PH2 + H⁻ (X = H)", "ωB97M-V": 2.74, "PBE0-D3(BJ)": 2.78, "r²SCAN-D4": 2.67, "B2GP-PLYP-D3(BJ)": 2.87, "CCSD(T)": 2.75}, {"member": "e⁻ + PH2Me → PH2 + CH3⁻ (X = Me)", "ωB97M-V": 3.01, "PBE0-D3(BJ)": 3.03, "r²SCAN-D4": 2.88, "B2GP-PLYP-D3(BJ)": 2.97, "CCSD(T)": 2.92}, {"member": "e⁻ + PH2Et → PH2 + C2H5⁻ (X = Et)", "ωB97M-V": 3.21, "PBE0-D3(BJ)": 3.24, "r²SCAN-D4": 3.08, "B2GP-PLYP-D3(BJ)": 3.19, "CCSD(T)": 3.14}, {"member": "e⁻ + PH2(iPr) → PH2 + iPr⁻ (X = iPr, isopropyl)", "ωB97M-V": 3.13, "PBE0-D3(BJ)": 3.11, "r²SCAN-D4": 2.92, "B2GP-PLYP-D3(BJ)": 3.09, "CCSD(T)": 3.07}, {"member": "e⁻ + PH2(tBu) → PH2 + tBu⁻ (X = tBu, tert-butyl)", "ωB97M-V": 2.92, "PBE0-D3(BJ)": 2.85, "r²SCAN-D4": 2.64, "B2GP-PLYP-D3(BJ)": 2.85, "CCSD(T)": 2.82}, {"member": "e⁻ + PH2(CF3) → PH2 + CF3⁻ (X = CF3, trifluoromethyl)", "ωB97M-V": 1.33, "PBE0-D3(BJ)": 1.43, "r²SCAN-D4": 1.31, "B2GP-PLYP-D3(BJ)": 1.31, "CCSD(T)": 1.31}, {"member": "e⁻ + PH2(vinyl) → PH2 + C2H3⁻ (X = vinyl, vinyl)", "ωB97M-V": 2.77, "PBE0-D3(BJ)": 2.84, "r²SCAN-D4": 2.69, "B2GP-PLYP-D3(BJ)": 2.79, "CCSD(T)": 2.74}, {"member": "e⁻ + PH2Ph → PH2 + Ph⁻ (X = Ph)", "ωB97M-V": 2.42, "PBE0-D3(BJ)": 2.49, "r²SCAN-D4": 2.34, "B2GP-PLYP-D3(BJ)": 2.44, "CCSD(T)": 2.39}, {"member": "e⁻ + PH2(SiH3) → PH2 + SiH3⁻ (X = SiH3, silyl)", "ωB97M-V": 1.61, "PBE0-D3(BJ)": 1.63, "r²SCAN-D4": 1.55, "B2GP-PLYP-D3(BJ)": 1.71, "CCSD(T)": 1.61}, {"member": "e⁻ + PH2(SiMe3) → PH2 + SiMe3⁻ (X = SiMe3, trimethylsilyl)", "ωB97M-V": 2.37, "PBE0-D3(BJ)": 2.42, "r²SCAN-D4": 2.33, "B2GP-PLYP-D3(BJ)": 2.39, "CCSD(T)": 2.3}, {"member": "e⁻ + PH2F → PH2 + F⁻ (X = F)", "ωB97M-V": 1.46, "PBE0-D3(BJ)": 1.36, "r²SCAN-D4": 1.32, "B2GP-PLYP-D3(BJ)": 1.31, "CCSD(T)": 1.36}, {"member": "e⁻ + PH2Cl → PH2 + Cl⁻ (X = Cl)", "ωB97M-V": -0.2, "PBE0-D3(BJ)": -0.21, "r²SCAN-D4": -0.32, "B2GP-PLYP-D3(BJ)": -0.29, "CCSD(T)": -0.28}, {"member": "e⁻ + PH2Br → PH2 + Br⁻ (X = Br)", "ωB97M-V": -0.52, "PBE0-D3(BJ)": -0.52, "r²SCAN-D4": -0.63, "B2GP-PLYP-D3(BJ)": -0.59, "CCSD(T)": -0.61}, {"member": "e⁻ + PH2I → PH2 + I⁻ (X = I)", "ωB97M-V": -0.83, "PBE0-D3(BJ)": -0.79, "r²SCAN-D4": -0.92, "B2GP-PLYP-D3(BJ)": -0.84, "CCSD(T)": -0.88}, {"member": "e⁻ + PH2(NCO) → PH2 + NCO⁻ (X = NCO, isocyanato)", "ωB97M-V": 0.11, "PBE0-D3(BJ)": 0.13, "r²SCAN-D4": 0.04, "B2GP-PLYP-D3(BJ)": 0.03, "CCSD(T)": -0.04}, {"member": "e⁻ + PH2(NH2) → PH2 + NH2⁻ (X = NH2, amido)", "ωB97M-V": 2.6, "PBE0-D3(BJ)": 2.59, "r²SCAN-D4": 2.42, "B2GP-PLYP-D3(BJ)": 2.49, "CCSD(T)": 2.44}, {"member": "e⁻ + PH2(NHMe) → PH2 + NHMe⁻ (X = NHMe, methylamido)", "ωB97M-V": 2.7, "PBE0-D3(BJ)": 2.67, "r²SCAN-D4": 2.5, "B2GP-PLYP-D3(BJ)": 2.63, "CCSD(T)": 2.59}, {"member": "e⁻ + PH2(NHtBu) → PH2 + NHtBu⁻ (X = NHtBu, tert-butylamido)", "ωB97M-V": 2.36, "PBE0-D3(BJ)": 2.34, "r²SCAN-D4": 2.13, "B2GP-PLYP-D3(BJ)": 2.29, "CCSD(T)": 2.23}, {"member": "e⁻ + PH2(NMe2) → PH2 + NMe2⁻ (X = NMe2, dimethylamido)", "ωB97M-V": 2.36, "PBE0-D3(BJ)": 2.27, "r²SCAN-D4": 2.07, "B2GP-PLYP-D3(BJ)": 2.3, "CCSD(T)": 2.29}, {"member": "e⁻ + PH2(NEtMe) → PH2 + NEtMe⁻ (X = NEtMe, ethylmethylamido)", "ωB97M-V": 2.23, "PBE0-D3(BJ)": 2.15, "r²SCAN-D4": 1.94, "B2GP-PLYP-D3(BJ)": 2.16, "CCSD(T)": 2.15}, {"member": "e⁻ + PH2(NEt2) → PH2 + NEt2⁻ (X = NEt2, diethylamido)", "ωB97M-V": 2.11, "PBE0-D3(BJ)": 2.03, "r²SCAN-D4": 1.81, "B2GP-PLYP-D3(BJ)": 2.04, "CCSD(T)": 2.02}, {"member": "e⁻ + PH2(NiPr2) → PH2 + NiPr2⁻ (X = NiPr2, diisopropylamido)", "ωB97M-V": 2.03, "PBE0-D3(BJ)": 1.98, "r²SCAN-D4": 1.73, "B2GP-PLYP-D3(BJ)": 1.96, "CCSD(T)": 1.9}, {"member": "e⁻ + PH2(hmds) → PH2 + hmds⁻ (X = hmds, bis(trimethylsilyl)amido)", "ωB97M-V": 0.83, "PBE0-D3(BJ)": 0.85, "r²SCAN-D4": 0.61, "B2GP-PLYP-D3(BJ)": 0.79}, {"member": "e⁻ + PH2(OH) → PH2 + OH⁻ (X = OH, hydroxo)", "ωB97M-V": 2.11, "PBE0-D3(BJ)": 2.07, "r²SCAN-D4": 1.96, "B2GP-PLYP-D3(BJ)": 1.97, "CCSD(T)": 1.97}, {"member": "e⁻ + PH2(OMe) → PH2 + OCH3⁻ (X = OMe, methoxo)", "ωB97M-V": 1.91, "PBE0-D3(BJ)": 1.79, "r²SCAN-D4": 1.66, "B2GP-PLYP-D3(BJ)": 1.83, "CCSD(T)": 1.84}, {"member": "e⁻ + PH2(OEt) → PH2 + OEt⁻ (X = OEt, ethoxo)", "ωB97M-V": 1.82, "PBE0-D3(BJ)": 1.7, "r²SCAN-D4": 1.55, "B2GP-PLYP-D3(BJ)": 1.73, "CCSD(T)": 1.73}, {"member": "e⁻ + PH2(OiPr) → PH2 + OiPr⁻ (X = OiPr, isopropoxo)", "ωB97M-V": 1.71, "PBE0-D3(BJ)": 1.6, "r²SCAN-D4": 1.44, "B2GP-PLYP-D3(BJ)": 1.61, "CCSD(T)": 1.61}, {"member": "e⁻ + PH2(OtBu) → PH2 + OtBu⁻ (X = OtBu, tert-butoxo)", "ωB97M-V": 1.61, "PBE0-D3(BJ)": 1.52, "r²SCAN-D4": 1.35, "B2GP-PLYP-D3(BJ)": 1.52, "CCSD(T)": 1.5}, {"member": "e⁻ + PH2(OSiMe3) → PH2 + OSiMe3⁻ (X = OSiMe3, trimethylsiloxo)", "ωB97M-V": 1.1, "PBE0-D3(BJ)": 1.06, "r²SCAN-D4": 0.89, "B2GP-PLYP-D3(BJ)": 1.01, "CCSD(T)": 0.94}, {"member": "e⁻ + PH2(SH) → PH2 + SH⁻ (X = SH, sulfanyl)", "ωB97M-V": 0.58, "PBE0-D3(BJ)": 0.61, "r²SCAN-D4": 0.49, "B2GP-PLYP-D3(BJ)": 0.53, "CCSD(T)": 0.49}, {"member": "e⁻ + PH2(SMe) → PH2 + SMe⁻ (X = SMe, methanethiolato)", "ωB97M-V": 0.95, "PBE0-D3(BJ)": 1.0, "r²SCAN-D4": 0.89, "B2GP-PLYP-D3(BJ)": 0.92, "CCSD(T)": 0.88}], "agreement": {"margin": 0.05, "all methods": {"on_each_member's_sign": {"agree": 30, "disagree": 0, "too_close_to_tell": 1}, "on_each_pair's_order": {"agree": 444, "disagree": 5, "too_close_to_tell": 16}}, "PBE0-D3(BJ) against ωB97M-V": {"on_each_member's_sign": {"agree": 31, "disagree": 0}, "on_each_pair's_order": {"agree": 453, "disagree": 1, "too_close_to_tell": 11}, "mean_difference": -0.0168, "mean_absolute_difference_as_percent_of_the_mean_size": 2.8, "mean_absolute_difference_in_changes_between_members_as_percent_of_their_mean_size": 6.0}, "r²SCAN-D4 against ωB97M-V": {"on_each_member's_sign": {"agree": 30, "disagree": 0, "too_close_to_tell": 1}, "on_each_pair's_order": {"agree": 447, "disagree": 1, "too_close_to_tell": 17}, "mean_difference": -0.168, "mean_absolute_difference_as_percent_of_the_mean_size": 9.0, "mean_absolute_difference_in_changes_between_members_as_percent_of_their_mean_size": 8.7}, "B2GP-PLYP-D3(BJ) against ωB97M-V": {"on_each_member's_sign": {"agree": 30, "disagree": 0, "too_close_to_tell": 1}, "on_each_pair's_order": {"agree": 451, "disagree": 1, "too_close_to_tell": 13}, "mean_difference": -0.0494, "mean_absolute_difference_as_percent_of_the_mean_size": 3.7, "mean_absolute_difference_in_changes_between_members_as_percent_of_their_mean_size": 5.3}, "CCSD(T) against ωB97M-V": {"on_each_member's_sign": {"agree": 29, "disagree": 0, "too_close_to_tell": 1}, "on_each_pair's_order": {"agree": 424, "disagree": 0, "too_close_to_tell": 11}, "mean_difference": -0.0843, "mean_absolute_difference_as_percent_of_the_mean_size": 4.5, "mean_absolute_difference_in_changes_between_members_as_percent_of_their_mean_size": 4.1}}}, {"quantity": "the threshold at 0 K of dissociative ionisation, in eV", "methods_and_checks": ["A threshold is the least energy that an electron has to bring for the parts at rest, with no barrier or resonance calculated, and a negative one means that the step gives out energy. Single points in PySCF, in a triple-zeta basis with diffuse functions (quadruple zeta for CCSD(T)), on ωB97X-D3(BJ) structures, with a shared spin–orbit shift and, unless the value is vertical, zero-point energy. A member may never have been made. Each ion has the lowest form that any start reached. Other isomers weren't searched for, and may lie lower. The check that follows covers only the members that are marked as within it. On 16 measured thresholds of dissociative ionisation (of halomethanes, three hydrides and three carbonyls), ωB97M-V is off by a mean of 0.25 eV (2.1%), which passes the limit of 3% that was set beforehand, as do its trends."], "members": [{"member": "e⁻ + PH3 → PH2⁺ + H + 2 e⁻ (X = H)", "ωB97M-V": 13.18, "PBE0-D3(BJ)": 13.35, "r²SCAN-D4": 13.51, "B2GP-PLYP-D3(BJ)": 13.18, "CCSD(T)": 13.26}, {"member": "e⁻ + PH2Me → PH2⁺ + CH3 + 2 e⁻ (X = Me)", "ωB97M-V": 12.74, "PBE0-D3(BJ)": 12.95, "r²SCAN-D4": 12.91, "B2GP-PLYP-D3(BJ)": 12.71, "CCSD(T)": 12.77}, {"member": "e⁻ + PH2Et → PH2⁺ + C2H5 + 2 e⁻ (X = Et)", "ωB97M-V": 12.65, "PBE0-D3(BJ)": 12.84, "r²SCAN-D4": 12.8, "B2GP-PLYP-D3(BJ)": 12.64, "CCSD(T)": 12.71}, {"member": "e⁻ + PH2(iPr) → PH2⁺ + iPr + 2 e⁻ (X = iPr, isopropyl)", "ωB97M-V": 12.52, "PBE0-D3(BJ)": 12.69, "r²SCAN-D4": 12.66, "B2GP-PLYP-D3(BJ)": 12.54, "CCSD(T)": 12.63}, {"member": "e⁻ + PH2(tBu) → PH2⁺ + tBu + 2 e⁻ (X = tBu, tert-butyl)", "ωB97M-V": 12.47, "PBE0-D3(BJ)": 12.6, "r²SCAN-D4": 12.57, "B2GP-PLYP-D3(BJ)": 12.5, "CCSD(T)": 12.6}, {"member": "e⁻ + PH2(CF3) → PH2⁺ + CF3 + 2 e⁻ (X = CF3, trifluoromethyl)", "ωB97M-V": 12.84, "PBE0-D3(BJ)": 12.92, "r²SCAN-D4": 12.97, "B2GP-PLYP-D3(BJ)": 12.76, "CCSD(T)": 12.86}, {"member": "e⁻ + PH2(vinyl) → PH2⁺ + C2H3 + 2 e⁻ (X = vinyl, vinyl)", "ωB97M-V": 13.15, "PBE0-D3(BJ)": 13.36, "r²SCAN-D4": 13.31, "B2GP-PLYP-D3(BJ)": 13.19, "CCSD(T)": 13.2}, {"member": "e⁻ + PH2Ph → PH2⁺ + Ph + 2 e⁻ (X = Ph)", "ωB97M-V": 13.22, "PBE0-D3(BJ)": 13.4, "r²SCAN-D4": 13.36, "B2GP-PLYP-D3(BJ)": 13.29, "CCSD(T)": 13.29}, {"member": "e⁻ + PH2(SiH3) → PH2⁺ + SiH3 + 2 e⁻ (X = SiH3, silyl)", "ωB97M-V": 12.74, "PBE0-D3(BJ)": 12.94, "r²SCAN-D4": 12.98, "B2GP-PLYP-D3(BJ)": 12.75, "CCSD(T)": 12.77}, {"member": "e⁻ + PH2(SiMe3) → PH2⁺ + SiMe3 + 2 e⁻ (X = SiMe3, trimethylsilyl)", "ωB97M-V": 12.97, "PBE0-D3(BJ)": 13.13, "r²SCAN-D4": 13.17, "B2GP-PLYP-D3(BJ)": 12.96, "CCSD(T)": 13.0}, {"member": "e⁻ + PH2F → PH2⁺ + F + 2 e⁻ (X = F)", "ωB97M-V": 14.47, "PBE0-D3(BJ)": 14.58, "r²SCAN-D4": 14.76, "B2GP-PLYP-D3(BJ)": 14.46, "CCSD(T)": 14.5}, {"member": "e⁻ + PH2Cl → PH2⁺ + Cl + 2 e⁻ (X = Cl)", "ωB97M-V": 13.06, "PBE0-D3(BJ)": 13.3, "r²SCAN-D4": 13.41, "B2GP-PLYP-D3(BJ)": 13.01, "CCSD(T)": 13.04}, {"member": "e⁻ + PH2Br → PH2⁺ + Br + 2 e⁻ (X = Br)", "ωB97M-V": 12.39, "PBE0-D3(BJ)": 12.73, "r²SCAN-D4": 12.85, "B2GP-PLYP-D3(BJ)": 12.44, "CCSD(T)": 12.44}, {"member": "e⁻ + PH2I → PH2⁺ + I + 2 e⁻ (X = I)", "ωB97M-V": 11.78, "PBE0-D3(BJ)": 12.17, "r²SCAN-D4": 12.24, "B2GP-PLYP-D3(BJ)": 11.87, "CCSD(T)": 11.85}, {"member": "e⁻ + PH2(NCO) → PH2⁺ + NCO + 2 e⁻ (X = NCO, isocyanato)", "ωB97M-V": 13.28, "PBE0-D3(BJ)": 13.54, "r²SCAN-D4": 13.55, "B2GP-PLYP-D3(BJ)": 13.42, "CCSD(T)": 13.33}, {"member": "e⁻ + PH2(NH2) → PH2⁺ + NH2 + 2 e⁻ (X = NH2, amido)", "ωB97M-V": 12.95, "PBE0-D3(BJ)": 13.12, "r²SCAN-D4": 13.11, "B2GP-PLYP-D3(BJ)": 12.93, "CCSD(T)": 12.95}, {"member": "e⁻ + PH2(NHMe) → PH2⁺ + NHMe + 2 e⁻ (X = NHMe, methylamido)", "ωB97M-V": 12.77, "PBE0-D3(BJ)": 12.93, "r²SCAN-D4": 12.91, "B2GP-PLYP-D3(BJ)": 12.79, "CCSD(T)": 12.82}, {"member": "e⁻ + PH2(NHtBu) → PH2⁺ + NHtBu + 2 e⁻ (X = NHtBu, tert-butylamido)", "ωB97M-V": 12.78, "PBE0-D3(BJ)": 12.94, "r²SCAN-D4": 12.92, "B2GP-PLYP-D3(BJ)": 12.81, "CCSD(T)": 12.83}, {"member": "e⁻ + PH2(NMe2) → PH2⁺ + NMe2 + 2 e⁻ (X = NMe2, dimethylamido)", "ωB97M-V": 12.51, "PBE0-D3(BJ)": 12.66, "r²SCAN-D4": 12.63, "B2GP-PLYP-D3(BJ)": 12.55, "CCSD(T)": 12.59}, {"member": "e⁻ + PH2(NEtMe) → PH2⁺ + NEtMe + 2 e⁻ (X = NEtMe, ethylmethylamido)", "ωB97M-V": 12.48, "PBE0-D3(BJ)": 12.63, "r²SCAN-D4": 12.6, "B2GP-PLYP-D3(BJ)": 12.52, "CCSD(T)": 12.57}, {"member": "e⁻ + PH2(NEt2) → PH2⁺ + NEt2 + 2 e⁻ (X = NEt2, diethylamido)", "ωB97M-V": 12.45, "PBE0-D3(BJ)": 12.6, "r²SCAN-D4": 12.57, "B2GP-PLYP-D3(BJ)": 12.5, "CCSD(T)": 12.54}, {"member": "e⁻ + PH2(NiPr2) → PH2⁺ + NiPr2 + 2 e⁻ (X = NiPr2, diisopropylamido)", "ωB97M-V": 12.45, "PBE0-D3(BJ)": 12.61, "r²SCAN-D4": 12.55, "B2GP-PLYP-D3(BJ)": 12.49, "CCSD(T)": 12.51}, {"member": "e⁻ + PH2(hmds) → PH2⁺ + hmds + 2 e⁻ (X = hmds, bis(trimethylsilyl)amido)", "ωB97M-V": 13.12, "PBE0-D3(BJ)": 13.28, "r²SCAN-D4": 13.21, "B2GP-PLYP-D3(BJ)": 13.21}, {"member": "e⁻ + PH2(OH) → PH2⁺ + OH + 2 e⁻ (X = OH, hydroxo)", "ωB97M-V": 13.5, "PBE0-D3(BJ)": 13.64, "r²SCAN-D4": 13.73, "B2GP-PLYP-D3(BJ)": 13.5, "CCSD(T)": 13.54}, {"member": "e⁻ + PH2(OMe) → PH2⁺ + OCH3 + 2 e⁻ (X = OMe, methoxo)", "ωB97M-V": 13.05, "PBE0-D3(BJ)": 13.16, "r²SCAN-D4": 13.21, "B2GP-PLYP-D3(BJ)": 13.12, "CCSD(T)": 13.17}, {"member": "e⁻ + PH2(OEt) → PH2⁺ + OEt + 2 e⁻ (X = OEt, ethoxo)", "note": "OEt keeps 1 imaginary mode, of up to 64i cm⁻¹, which pushing the atoms that way didn't remove.", "ωB97M-V": 13.05, "PBE0-D3(BJ)": 13.15, "r²SCAN-D4": 13.21, "B2GP-PLYP-D3(BJ)": 13.14, "CCSD(T)": 13.18}, {"member": "e⁻ + PH2(OiPr) → PH2⁺ + OiPr + 2 e⁻ (X = OiPr, isopropoxo)", "ωB97M-V": 13.11, "PBE0-D3(BJ)": 13.22, "r²SCAN-D4": 13.27, "B2GP-PLYP-D3(BJ)": 13.18, "CCSD(T)": 13.23}, {"member": "e⁻ + PH2(OtBu) → PH2⁺ + OtBu + 2 e⁻ (X = OtBu, tert-butoxo)", "ωB97M-V": 13.07, "PBE0-D3(BJ)": 13.18, "r²SCAN-D4": 13.22, "B2GP-PLYP-D3(BJ)": 13.14, "CCSD(T)": 13.17}, {"member": "e⁻ + PH2(OSiMe3) → PH2⁺ + OSiMe3 + 2 e⁻ (X = OSiMe3, trimethylsiloxo)", "ωB97M-V": 13.67, "PBE0-D3(BJ)": 13.79, "r²SCAN-D4": 13.82, "B2GP-PLYP-D3(BJ)": 13.77, "CCSD(T)": 13.78}, {"member": "e⁻ + PH2(SH) → PH2⁺ + SH + 2 e⁻ (X = SH, sulfanyl)", "ωB97M-V": 12.52, "PBE0-D3(BJ)": 12.79, "r²SCAN-D4": 12.85, "B2GP-PLYP-D3(BJ)": 12.5, "CCSD(T)": 12.53}, {"member": "e⁻ + PH2(SMe) → PH2⁺ + SMe + 2 e⁻ (X = SMe, methanethiolato)", "ωB97M-V": 12.43, "PBE0-D3(BJ)": 12.68, "r²SCAN-D4": 12.74, "B2GP-PLYP-D3(BJ)": 12.43, "CCSD(T)": 12.47}], "agreement": {"margin": 0.05, "all methods": {"on_each_member's_sign": {"agree": 31, "disagree": 0}, "on_each_pair's_order": {"agree": 379, "disagree": 24, "too_close_to_tell": 62}}, "PBE0-D3(BJ) against ωB97M-V": {"on_each_member's_sign": {"agree": 31, "disagree": 0}, "on_each_pair's_order": {"agree": 402, "disagree": 5, "too_close_to_tell": 58}, "mean_difference": 0.178, "mean_absolute_difference_as_percent_of_the_mean_size": 1.4, "mean_absolute_difference_in_changes_between_members_as_percent_of_their_mean_size": 14.2}, "r²SCAN-D4 against ωB97M-V": {"on_each_member's_sign": {"agree": 31, "disagree": 0}, "on_each_pair's_order": {"agree": 400, "disagree": 10, "too_close_to_tell": 55}, "mean_difference": 0.201, "mean_absolute_difference_as_percent_of_the_mean_size": 1.6, "mean_absolute_difference_in_changes_between_members_as_percent_of_their_mean_size": 20.5}, "B2GP-PLYP-D3(BJ) against ωB97M-V": {"on_each_member's_sign": {"agree": 31, "disagree": 0}, "on_each_pair's_order": {"agree": 406, "disagree": 0, "too_close_to_tell": 59}, "mean_difference": 0.03, "mean_absolute_difference_as_percent_of_the_mean_size": 0.3, "mean_absolute_difference_in_changes_between_members_as_percent_of_their_mean_size": 10.7}, "CCSD(T) against ωB97M-V": {"on_each_member's_sign": {"agree": 30, "disagree": 0}, "on_each_pair's_order": {"agree": 385, "disagree": 0, "too_close_to_tell": 50}, "mean_difference": 0.0627, "mean_absolute_difference_as_percent_of_the_mean_size": 0.5, "mean_absolute_difference_in_changes_between_members_as_percent_of_their_mean_size": 8.7}}}, {"quantity": "the threshold at 0 K of dissociative attachment, with the electron on what remains, in eV", "methods_and_checks": ["A threshold is the least energy that an electron has to bring for the parts at rest, with no barrier or resonance calculated, and a negative one means that the step gives out energy. Single points in PySCF, in a triple-zeta basis with diffuse functions (quadruple zeta for CCSD(T)), on ωB97X-D3(BJ) structures, with a shared spin–orbit shift and, unless the value is vertical, zero-point energy. A member may never have been made. Each ion has the lowest form that any start reached. Other isomers weren't searched for, and may lie lower. Thresholds of attachment aren't checked against measurements."], "members": [{"member": "e⁻ + PH3 → PH2⁻ + H (X = H)", "ωB97M-V": 2.28, "PBE0-D3(BJ)": 2.22, "r²SCAN-D4": 2.23, "B2GP-PLYP-D3(BJ)": 2.28, "CCSD(T)": 2.25}, {"member": "e⁻ + PH2Me → PH2⁻ + CH3 (X = Me)", "ωB97M-V": 1.83, "PBE0-D3(BJ)": 1.82, "r²SCAN-D4": 1.62, "B2GP-PLYP-D3(BJ)": 1.81, "CCSD(T)": 1.76}, {"member": "e⁻ + PH2Et → PH2⁻ + C2H5 (X = Et)", "ωB97M-V": 1.74, "PBE0-D3(BJ)": 1.7, "r²SCAN-D4": 1.52, "B2GP-PLYP-D3(BJ)": 1.74, "CCSD(T)": 1.7}, {"member": "e⁻ + PH2(iPr) → PH2⁻ + iPr (X = iPr, isopropyl)", "ωB97M-V": 1.61, "PBE0-D3(BJ)": 1.56, "r²SCAN-D4": 1.38, "B2GP-PLYP-D3(BJ)": 1.64, "CCSD(T)": 1.62}, {"member": "e⁻ + PH2(tBu) → PH2⁻ + tBu (X = tBu, tert-butyl)", "ωB97M-V": 1.56, "PBE0-D3(BJ)": 1.46, "r²SCAN-D4": 1.29, "B2GP-PLYP-D3(BJ)": 1.6, "CCSD(T)": 1.6}, {"member": "e⁻ + PH2(CF3) → PH2⁻ + CF3 (X = CF3, trifluoromethyl)", "ωB97M-V": 1.93, "PBE0-D3(BJ)": 1.78, "r²SCAN-D4": 1.69, "B2GP-PLYP-D3(BJ)": 1.86, "CCSD(T)": 1.86}, {"member": "e⁻ + PH2(vinyl) → PH2⁻ + C2H3 (X = vinyl, vinyl)", "ωB97M-V": 2.25, "PBE0-D3(BJ)": 2.22, "r²SCAN-D4": 2.03, "B2GP-PLYP-D3(BJ)": 2.29, "CCSD(T)": 2.19}, {"member": "e⁻ + PH2Ph → PH2⁻ + Ph (X = Ph)", "ωB97M-V": 2.31, "PBE0-D3(BJ)": 2.27, "r²SCAN-D4": 2.07, "B2GP-PLYP-D3(BJ)": 2.39, "CCSD(T)": 2.29}, {"member": "e⁻ + PH2(SiH3) → PH2⁻ + SiH3 (X = SiH3, silyl)", "ωB97M-V": 1.83, "PBE0-D3(BJ)": 1.81, "r²SCAN-D4": 1.69, "B2GP-PLYP-D3(BJ)": 1.85, "CCSD(T)": 1.77}, {"member": "e⁻ + PH2(SiMe3) → PH2⁻ + SiMe3 (X = SiMe3, trimethylsilyl)", "ωB97M-V": 2.06, "PBE0-D3(BJ)": 1.99, "r²SCAN-D4": 1.89, "B2GP-PLYP-D3(BJ)": 2.06, "CCSD(T)": 2.0}, {"member": "e⁻ + PH2F → PH2⁻ + F (X = F)", "ωB97M-V": 3.57, "PBE0-D3(BJ)": 3.44, "r²SCAN-D4": 3.48, "B2GP-PLYP-D3(BJ)": 3.56, "CCSD(T)": 3.49}, {"member": "e⁻ + PH2Cl → PH2⁻ + Cl (X = Cl)", "ωB97M-V": 2.15, "PBE0-D3(BJ)": 2.16, "r²SCAN-D4": 2.12, "B2GP-PLYP-D3(BJ)": 2.11, "CCSD(T)": 2.03}, {"member": "e⁻ + PH2Br → PH2⁻ + Br (X = Br)", "ωB97M-V": 1.48, "PBE0-D3(BJ)": 1.6, "r²SCAN-D4": 1.57, "B2GP-PLYP-D3(BJ)": 1.54, "CCSD(T)": 1.44}, {"member": "e⁻ + PH2I → PH2⁻ + I (X = I)", "ωB97M-V": 0.87, "PBE0-D3(BJ)": 1.03, "r²SCAN-D4": 0.96, "B2GP-PLYP-D3(BJ)": 0.96, "CCSD(T)": 0.84}, {"member": "e⁻ + PH2(NCO) → PH2⁻ + NCO (X = NCO, isocyanato)", "ωB97M-V": 2.37, "PBE0-D3(BJ)": 2.41, "r²SCAN-D4": 2.27, "B2GP-PLYP-D3(BJ)": 2.52, "CCSD(T)": 2.32}, {"member": "e⁻ + PH2(NH2) → PH2⁻ + NH2 (X = NH2, amido)", "ωB97M-V": 2.04, "PBE0-D3(BJ)": 1.98, "r²SCAN-D4": 1.83, "B2GP-PLYP-D3(BJ)": 2.02, "CCSD(T)": 1.95}, {"member": "e⁻ + PH2(NHMe) → PH2⁻ + NHMe (X = NHMe, methylamido)", "ωB97M-V": 1.86, "PBE0-D3(BJ)": 1.8, "r²SCAN-D4": 1.63, "B2GP-PLYP-D3(BJ)": 1.89, "CCSD(T)": 1.81}, {"member": "e⁻ + PH2(NHtBu) → PH2⁻ + NHtBu (X = NHtBu, tert-butylamido)", "ωB97M-V": 1.87, "PBE0-D3(BJ)": 1.81, "r²SCAN-D4": 1.64, "B2GP-PLYP-D3(BJ)": 1.9, "CCSD(T)": 1.82}, {"member": "e⁻ + PH2(NMe2) → PH2⁻ + NMe2 (X = NMe2, dimethylamido)", "ωB97M-V": 1.6, "PBE0-D3(BJ)": 1.52, "r²SCAN-D4": 1.35, "B2GP-PLYP-D3(BJ)": 1.65, "CCSD(T)": 1.59}, {"member": "e⁻ + PH2(NEtMe) → PH2⁻ + NEtMe (X = NEtMe, ethylmethylamido)", "ωB97M-V": 1.57, "PBE0-D3(BJ)": 1.5, "r²SCAN-D4": 1.32, "B2GP-PLYP-D3(BJ)": 1.62, "CCSD(T)": 1.56}, {"member": "e⁻ + PH2(NEt2) → PH2⁻ + NEt2 (X = NEt2, diethylamido)", "ωB97M-V": 1.54, "PBE0-D3(BJ)": 1.47, "r²SCAN-D4": 1.29, "B2GP-PLYP-D3(BJ)": 1.6, "CCSD(T)": 1.54}, {"member": "e⁻ + PH2(NiPr2) → PH2⁻ + NiPr2 (X = NiPr2, diisopropylamido)", "ωB97M-V": 1.54, "PBE0-D3(BJ)": 1.47, "r²SCAN-D4": 1.26, "B2GP-PLYP-D3(BJ)": 1.59, "CCSD(T)": 1.5}, {"member": "e⁻ + PH2(hmds) → PH2⁻ + hmds (X = hmds, bis(trimethylsilyl)amido)", "ωB97M-V": 2.21, "PBE0-D3(BJ)": 2.14, "r²SCAN-D4": 1.93, "B2GP-PLYP-D3(BJ)": 2.31}, {"member": "e⁻ + PH2(OH) → PH2⁻ + OH (X = OH, hydroxo)", "ωB97M-V": 2.59, "PBE0-D3(BJ)": 2.5, "r²SCAN-D4": 2.45, "B2GP-PLYP-D3(BJ)": 2.6, "CCSD(T)": 2.53}, {"member": "e⁻ + PH2(OMe) → PH2⁻ + OCH3 (X = OMe, methoxo)", "ωB97M-V": 2.15, "PBE0-D3(BJ)": 2.02, "r²SCAN-D4": 1.93, "B2GP-PLYP-D3(BJ)": 2.22, "CCSD(T)": 2.16}, {"member": "e⁻ + PH2(OEt) → PH2⁻ + OEt (X = OEt, ethoxo)", "note": "OEt keeps 1 imaginary mode, of up to 64i cm⁻¹, which pushing the atoms that way didn't remove.", "ωB97M-V": 2.14, "PBE0-D3(BJ)": 2.02, "r²SCAN-D4": 1.92, "B2GP-PLYP-D3(BJ)": 2.23, "CCSD(T)": 2.17}, {"member": "e⁻ + PH2(OiPr) → PH2⁻ + OiPr (X = OiPr, isopropoxo)", "ωB97M-V": 2.2, "PBE0-D3(BJ)": 2.08, "r²SCAN-D4": 1.98, "B2GP-PLYP-D3(BJ)": 2.28, "CCSD(T)": 2.22}, {"member": "e⁻ + PH2(OtBu) → PH2⁻ + OtBu (X = OtBu, tert-butoxo)", "ωB97M-V": 2.16, "PBE0-D3(BJ)": 2.04, "r²SCAN-D4": 1.94, "B2GP-PLYP-D3(BJ)": 2.24, "CCSD(T)": 2.17}, {"member": "e⁻ + PH2(OSiMe3) → PH2⁻ + OSiMe3 (X = OSiMe3, trimethylsiloxo)", "ωB97M-V": 2.76, "PBE0-D3(BJ)": 2.66, "r²SCAN-D4": 2.54, "B2GP-PLYP-D3(BJ)": 2.87, "CCSD(T)": 2.78}, {"member": "e⁻ + PH2(SH) → PH2⁻ + SH (X = SH, sulfanyl)", "ωB97M-V": 1.61, "PBE0-D3(BJ)": 1.66, "r²SCAN-D4": 1.57, "B2GP-PLYP-D3(BJ)": 1.6, "CCSD(T)": 1.53}, {"member": "e⁻ + PH2(SMe) → PH2⁻ + SMe (X = SMe, methanethiolato)", "ωB97M-V": 1.52, "PBE0-D3(BJ)": 1.55, "r²SCAN-D4": 1.46, "B2GP-PLYP-D3(BJ)": 1.53, "CCSD(T)": 1.47}], "agreement": {"margin": 0.05, "all methods": {"on_each_member's_sign": {"agree": 31, "disagree": 0}, "on_each_pair's_order": {"agree": 377, "disagree": 22, "too_close_to_tell": 66}}, "PBE0-D3(BJ) against ωB97M-V": {"on_each_member's_sign": {"agree": 31, "disagree": 0}, "on_each_pair's_order": {"agree": 401, "disagree": 5, "too_close_to_tell": 59}, "mean_difference": -0.0487, "mean_absolute_difference_as_percent_of_the_mean_size": 3.8, "mean_absolute_difference_in_changes_between_members_as_percent_of_their_mean_size": 14.7}, "r²SCAN-D4 against ωB97M-V": {"on_each_member's_sign": {"agree": 31, "disagree": 0}, "on_each_pair's_order": {"agree": 397, "disagree": 10, "too_close_to_tell": 58}, "mean_difference": -0.173, "mean_absolute_difference_as_percent_of_the_mean_size": 9.3, "mean_absolute_difference_in_changes_between_members_as_percent_of_their_mean_size": 20.2}, "B2GP-PLYP-D3(BJ) against ωB97M-V": {"on_each_member's_sign": {"agree": 31, "disagree": 0}, "on_each_pair's_order": {"agree": 406, "disagree": 0, "too_close_to_tell": 59}, "mean_difference": 0.0374, "mean_absolute_difference_as_percent_of_the_mean_size": 2.5, "mean_absolute_difference_in_changes_between_members_as_percent_of_their_mean_size": 10.7}, "CCSD(T) against ωB97M-V": {"on_each_member's_sign": {"agree": 30, "disagree": 0}, "on_each_pair's_order": {"agree": 384, "disagree": 0, "too_close_to_tell": 51}, "mean_difference": -0.0343, "mean_absolute_difference_as_percent_of_the_mean_size": 2.2, "mean_absolute_difference_in_changes_between_members_as_percent_of_their_mean_size": 8.6}}}]}